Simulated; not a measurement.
{"material": "amorphous SiO₂/largely crystalline HfO₂ with an oxide layer of 75% Zr and 25% Dy", "family": "dipole layers between amorphous silica and largely crystalline hafnia", "design": {"dopant": "Dy", "codopant": "Zr", "share": 75}, "added_cations_1e14_per_cm2": {"Dy": 1.81, "Zr": 5.44}, "method": "Learned potentials made this structure. NEP89 quenched the two films, and PET-MAD relaxed them, and then, with every mass set to 25 u, melted the middle of the stack at 5000 K, held it at 3200 K for 4.5 ps, cooled it to 1400 K in 9 ps and then to 100 K, and relaxed it. r²SCAN in our DFT code at 500 eV (PAW, Γ point, dipole correction) then relaxed it for up to 12 steps, towards 0.12 eV/Å. Atoms tagged 0 stayed where the potentials put them, and those tagged 2 moved as one body. The undoped stacks' and crystalline oxides' values were calculated beforehand in our DFT code, with the same PAW files. A threshold shift is the vacuum step of a blank, which is the same stack with a layer of HfO₂, less this stack's. The learned potential is poor for open 4f shells, so it melted Y in place of Dy, and only the DFT relaxation tells the two apart. There Dy is trivalent, with its 4f electrons held in the core, so their levels are left out of the gap.", "check_against_measurements": "This method missed its check: for six elements, differences between mean shifts were 0.32 V off, where 0.25 was allowed and predicting no change gives 0.44. That supports a large change's direction, and not its size. The other quantities are unchecked. Measured with Dy alone, in other stacks: about −0.25 V from a 1 nm cap, of which an unknown share reached the interface (Van Elshocht et al., Journal of Vacuum Science and Technology B 27, 209, 2009). No measured shift was compared for Zr.", "limits": "There is no silicon channel, gate metal or fixed charge, and the layer was put at the interface by hand. The potentials have no explicit long-range electrostatics. PET-MAD's energies favour large dipoles more than r²SCAN's do, so it probably exaggerates differences between layers. The slab's free faces can set its gap. The melt's height is fixed by an assumed volume for each oxide, which the added thickness mostly repeats.", "note": "This is one small glass. Its step scatters from glass to glass by 0.6 to 1.2 V, depending on the layer, so only the mean of many is a prediction. A state's shares are as our DFT code divides it among the atoms, and another division would give other shares.", "caution": "Some of these results are doubtful; see the notes after them.", "zero_of_the_shifts": "The blank only adds HfO₂ to HfO₂, which should shift nothing, yet its vacuum step lies 0.26 ± 0.05 V from that of the stack with no layer, for an unknown cause. So the zero of these shifts is unsure by about that much, and those from the blank were mostly more negative than the measured ones. This layer's mean shift is negative from the blank and positive from the stack with no layer, so the calculation doesn't show which way it moves a threshold.", "threshold_shift_of_all_cells_V": {"mean": -0.199, "standard_error": 0.063, "cells": 128, "mean_from_the_stack_with_no_layer": 0.065}, "r2SCAN": {"vacuum_step_hafnia_less_silica_eV": -1.131, "slab_gap_eV": 4.345, "highest_filled_state_shares": {"O": 0.95, "Si": 0.02, "Hf": 0.0, "Zr": 0.02, "Dy": 0.01}, "lowest_empty_state_shares": {"O": 0.38, "Si": 0.03, "Hf": 0.01, "Zr": 0.55, "Dy": 0.03}, "threshold_shift_V": -0.549, "largest_force_left_eV_per_angstrom": 0.092, "dopants": {"Dy": {"effective_coordination_number": 5.42, "oxygen_bond_angstrom": 2.304, "share_of_its_oxygens_on_Si": 0.58, "share_of_its_oxygens_on_Hf": 0.33}, "Zr": {"effective_coordination_number": 5.24, "oxygen_bond_angstrom": 2.083, "share_of_its_oxygens_on_Si": 0.46, "share_of_its_oxygens_on_Hf": 0.54}}, "Si_O_Si_bridges": 39, "oxygens_on_one_Si": 18, "O_O_bonds": 0}, "structure_from_the_learned_potentials": {"cell_angstrom": [10.5, 10.5, 29.0], "elements": "O O Si O O Si O Si Si O O O Si O O O O O O O O O O Si O O O O O Si Si O Si Si O O O O Si O O O O Si Si O Si Si Si O O Si Si O Si O O O Si O O O Si O Si O O Si O O O Si O O Hf O O O Hf O Hf O O O O O O Hf O O Hf O O O O O Hf O Hf O Hf O Hf O Hf Hf O Hf Hf Hf O Hf O O Hf O O Hf O Hf O Hf O O O O O O O O Hf Hf O Hf O O O O Hf O Hf O O O Zr O Zr O O O Dy O O O O O O O Zr Zr O O Dy Zr O O Zr", "tags": "10111001000001111011110001100110010111100010001010000010110100100001101012122121121112211211112112221122221222212121212211221221111211122221121211111111111111111111111", "positions_angstrom": [[8.207, 9.142, 11.356], [4.267, 9.809, 8.694], [2.196, 2.559, 10.516], [0.854, 2.558, 11.593], [1.424, 5.905, 15.282], [1.011, 0.326, 6.646], [6.202, 9.382, 6.773], [5.301, 4.653, 13.144], [4.406, 6.244, 7.115], [1.91, 1.123, 5.545], [3.037, 5.492, 7.506], [6.726, 3.792, 5.086], [10.164, 8.204, 6.534], [1.173, 6.664, 9.88], [10.028, 2.859, 13.801], [3.29, 2.559, 18.369], [8.714, 3.251, 11.413], [7.624, 4.59, 7.504], [2.182, 9.052, 10.268], [7.294, 3.871, 15.799], [3.349, 2.692, 11.69], [2.532, 1.101, 9.927], [8.337, 10.475, 7.764], [10.288, 6.881, 9.075], [7.386, 8.302, 8.812], [2.018, 3.7, 9.342], [9.107, 7.001, 10.185], [5.408, 3.419, 7.367], [9.9, 5.67, 8.069], [3.326, 0.757, 15.25], [8.288, 10.124, 12.653], [10.489, 1.35, 7.352], [3.357, 1.663, 6.072], [2.266, 7.495, 10.761], [8.288, 2.269, 6.432], [2.016, 7.21, 12.343], [3.777, 7.013, 10.328], [4.739, 4.331, 16.401], [7.803, 7.952, 10.335], [9.252, 4.658, 5.582], [2.946, 2.609, 7.353], [0.332, 9.541, 5.921], [4.61, 7.464, 12.73], [2.288, 4.052, 7.681], [7.985, 3.82, 6.113], [8.599, 2.178, 9.068], [7.658, 2.678, 10.297], [4.647, 9.438, 7.153], [2.743, 10.157, 9.236], [0.233, 6.815, 5.899], [1.908, 10.267, 7.871], [6.268, 4.406, 8.357], [8.918, 1.454, 7.67], [4.84, 5.424, 5.749], [0.252, 5.938, 16.398], [10.433, 8.205, 8.148], [5.102, 5.131, 11.602], [6.676, 3.882, 9.797], [7.622, 9.087, 7.427], [6.484, 7.243, 10.919], [4.16, 0.255, 6.299], [5.475, 5.844, 8.324], [9.793, 2.38, 12.254], [4.175, 7.852, 6.905], [10.364, 5.351, 6.537], [8.543, 8.26, 6.374], [1.026, 4.237, 6.68], [5.023, 6.727, 11.32], [6.237, 5.671, 13.911], [4.233, 2.712, 5.155], [6.628, 1.58, 10.859], [5.255, 3.833, 5.771], [0.378, 4.374, 20.239], [6.719, 0.784, 23.854], [7.031, 2.525, 19.67], [6.722, 4.283, 23.864], [1.468, 0.782, 23.855], [5.659, 0.849, 20.206], [2.764, 9.524, 23.486], [8.153, 4.206, 20.021], [7.089, 6.048, 19.776], [9.489, 2.532, 22.095], [5.819, 2.457, 18.039], [9.612, 0.887, 16.357], [5.832, 6.272, 18.182], [9.161, 7.784, 23.907], [6.767, 6.03, 21.902], [5.657, 2.645, 15.79], [4.338, 1.02, 16.512], [6.764, 9.534, 21.897], [1.836, 6.05, 19.797], [3.298, 6.119, 18.289], [0.36, 7.681, 20.131], [2.915, 7.8, 20.145], [6.768, 2.54, 21.9], [2.889, 4.328, 20.046], [9.661, 4.252, 18.618], [1.516, 6.028, 21.902], [2.766, 2.528, 23.488], [6.72, 7.785, 23.856], [7.032, 9.561, 19.744], [9.976, 4.466, 16.4], [8.015, 9.53, 23.481], [4.236, 9.526, 22.095], [0.102, 0.782, 22.381], [8.017, 2.53, 23.485], [6.617, 8.579, 15.348], [8.016, 6.03, 23.488], [2.765, 6.025, 23.49], [0.101, 7.78, 22.382], [3.909, 7.778, 23.913], [4.339, 0.732, 18.567], [3.914, 4.276, 23.914], [0.657, 5.913, 18.046], [5.35, 7.778, 22.385], [8.183, 0.772, 19.748], [4.238, 6.028, 22.102], [9.767, 0.819, 18.416], [1.468, 7.777, 23.858], [0.105, 4.281, 22.385], [2.908, 0.75, 20.052], [1.753, 9.539, 19.797], [9.161, 0.778, 23.906], [9.488, 9.532, 22.089], [8.148, 7.88, 19.901], [3.909, 0.772, 23.908], [1.518, 2.538, 21.901], [4.386, 10.225, 12.385], [5.631, 7.776, 20.28], [9.875, 7.297, 16.398], [4.353, 7.845, 18.7], [5.355, 4.28, 22.389], [5.66, 9.518, 18.318], [1.844, 2.53, 19.826], [4.184, 1.79, 14.245], [4.241, 2.53, 22.101], [1.514, 9.529, 21.898], [9.164, 4.279, 23.908], [5.35, 0.778, 22.382], [4.286, 7.271, 15.284], [9.621, 7.841, 18.415], [1.472, 4.28, 23.863], [0.396, 0.77, 20.244], [9.489, 6.031, 22.098], [4.344, 4.315, 18.468], [8.51, 2.641, 18.004], [5.129, 9.01, 13.922], [3.484, 9.714, 14.846], [8.376, 9.447, 17.816], [3.171, 9.491, 18.266], [6.196, 6.165, 15.919], [5.884, 3.165, 13.373], [0.47, 2.533, 18.364], [0.373, 9.55, 18.317], [9.241, 0.866, 12.169], [8.564, 5.995, 18.336], [7.235, 1.289, 15.558], [3.658, 4.738, 13.699], [5.188, 1.438, 12.255], [8.918, 2.727, 15.739], [8.989, 9.558, 14.002], [6.749, 10.47, 13.164], [2.152, 2.961, 13.654], [8.081, 9.941, 15.732], [1.899, 1.468, 15.158], [5.648, 4.287, 20.101], [2.912, 6.599, 14.084]]}, "structure_after_r2SCAN": {"cell_angstrom": [10.5, 10.5, 29.0], "elements": "O O Si O O Si O Si Si O O O Si O O O O O O O O O O Si O O O O O Si Si O Si Si O O O O Si O O O O Si Si O Si Si Si O O Si Si O Si O O O Si O O O Si O Si O O Si O O O Si O O Hf O O O Hf O Hf O O O O O O Hf O O Hf O O O O O Hf O Hf O Hf O Hf O Hf Hf O Hf Hf Hf O Hf O O Hf O O Hf O Hf O Hf O O O O O O O O Hf Hf O Hf O O O O Hf O Hf O O O Zr O Zr O O O Dy O O O O O O O Zr Zr O O Dy Zr O O Zr", "tags": "10111001000001111011110001100110010111100010001010000010110100100001101012122121121112211211112112221122221222212121212211221221111211122221121211111111111111111111111", "positions_angstrom": [[8.242, 9.23, 11.245], [4.267, 9.809, 8.694], [2.217, 2.592, 10.446], [0.89, 2.59, 11.486], [1.503, 5.967, 15.035], [1.011, 0.326, 6.646], [6.202, 9.382, 6.773], [5.318, 4.761, 12.958], [4.406, 6.244, 7.115], [1.91, 1.123, 5.545], [3.037, 5.492, 7.506], [6.726, 3.792, 5.086], [10.164, 8.204, 6.534], [1.196, 6.669, 9.83], [10.146, 2.981, 13.658], [3.386, 2.773, 17.99], [8.758, 3.36, 11.349], [7.624, 4.59, 7.504], [2.143, 9.102, 10.259], [7.368, 4.088, 15.519], [3.374, 2.795, 11.583], [2.602, 1.136, 9.888], [8.337, 10.475, 7.764], [10.288, 6.881, 9.075], [7.386, 8.302, 8.812], [2.002, 3.736, 9.306], [9.123, 7.01, 10.195], [5.408, 3.419, 7.367], [9.9, 5.67, 8.069], [3.392, 0.865, 15.035], [8.366, 10.198, 12.535], [10.489, 1.35, 7.352], [3.357, 1.663, 6.072], [2.274, 7.534, 10.693], [8.288, 2.269, 6.432], [2.046, 7.233, 12.26], [3.785, 7.121, 10.196], [4.838, 4.519, 16.075], [7.831, 7.977, 10.319], [9.252, 4.658, 5.582], [2.946, 2.609, 7.353], [0.332, 9.541, 5.921], [4.596, 7.555, 12.599], [2.288, 4.052, 7.681], [7.985, 3.82, 6.113], [8.599, 2.178, 9.068], [7.692, 2.722, 10.285], [4.647, 9.438, 7.153], [2.751, 10.172, 9.226], [0.233, 6.815, 5.899], [1.908, 10.267, 7.871], [6.268, 4.406, 8.357], [8.918, 1.454, 7.67], [4.84, 5.424, 5.749], [0.297, 6.115, 16.089], [10.433, 8.205, 8.148], [5.054, 5.206, 11.416], [6.678, 3.897, 9.796], [7.622, 9.087, 7.427], [6.513, 7.294, 10.913], [4.16, 0.255, 6.299], [5.475, 5.844, 8.324], [9.85, 2.466, 12.144], [4.175, 7.852, 6.905], [10.364, 5.351, 6.537], [8.543, 8.26, 6.374], [1.026, 4.237, 6.68], [5.018, 6.812, 11.196], [6.265, 5.823, 13.64], [4.233, 2.712, 5.155], [6.699, 1.598, 10.842], [5.255, 3.833, 5.771], [0.526, 4.593, 19.88], [6.875, 1.012, 23.484], [7.16, 2.742, 19.336], [6.878, 4.511, 23.494], [1.623, 1.01, 23.484], [5.803, 1.063, 19.856], [2.919, 9.752, 23.115], [8.286, 4.433, 19.702], [7.196, 6.264, 19.426], [9.645, 2.76, 21.725], [5.916, 2.687, 17.734], [9.683, 1.046, 16.054], [5.906, 6.433, 17.853], [9.316, 8.012, 23.536], [6.923, 6.258, 21.532], [5.733, 2.836, 15.467], [4.491, 1.186, 16.202], [6.92, 9.762, 21.527], [1.975, 6.271, 19.432], [3.38, 6.334, 17.906], [0.507, 7.899, 19.769], [3.063, 8.025, 19.755], [6.924, 2.768, 21.53], [3.03, 4.55, 19.682], [9.764, 4.473, 18.306], [1.671, 6.256, 21.532], [2.922, 2.756, 23.118], [6.875, 8.013, 23.486], [7.159, 9.76, 19.37], [10.016, 4.664, 16.105], [8.171, 9.758, 23.111], [4.391, 9.754, 21.725], [0.257, 1.01, 22.011], [8.172, 2.758, 23.115], [6.776, 8.617, 15.163], [8.172, 6.258, 23.117], [2.92, 6.253, 23.12], [0.257, 8.008, 22.011], [4.065, 8.006, 23.542], [4.472, 0.963, 18.25], [4.069, 4.504, 23.544], [0.721, 6.127, 17.724], [5.506, 8.006, 22.014], [8.31, 0.979, 19.404], [4.394, 6.256, 21.732], [9.89, 1.017, 18.09], [1.623, 8.005, 23.487], [0.26, 4.509, 22.015], [3.04, 0.976, 19.706], [1.892, 9.757, 19.422], [9.316, 1.006, 23.536], [9.643, 9.76, 21.719], [8.29, 8.078, 19.569], [4.064, 1.0, 23.538], [1.674, 2.766, 21.531], [4.56, 10.255, 12.184], [5.763, 8.0, 19.884], [9.951, 7.484, 16.05], [4.465, 8.058, 18.286], [5.511, 4.508, 22.018], [5.781, 9.745, 17.946], [1.965, 2.756, 19.448], [4.159, 1.902, 13.974], [4.396, 2.758, 21.731], [1.67, 9.757, 21.528], [9.319, 4.507, 23.538], [5.505, 1.006, 22.012], [4.44, 7.424, 15.16], [9.738, 8.042, 18.08], [1.627, 4.508, 23.493], [0.542, 0.991, 19.873], [9.644, 6.259, 21.728], [4.466, 4.533, 18.126], [8.609, 2.856, 17.692], [5.239, 9.066, 13.804], [3.574, 9.827, 14.639], [8.469, 9.631, 17.515], [3.287, 9.729, 17.892], [6.47, 6.291, 15.665], [5.921, 3.281, 13.213], [0.564, 2.755, 18.003], [0.485, 9.75, 17.963], [9.277, 0.967, 12.043], [8.624, 6.202, 17.959], [7.32, 1.508, 15.322], [3.705, 4.833, 13.546], [5.13, 1.538, 12.081], [8.969, 2.902, 15.521], [9.154, 9.618, 13.826], [6.875, 10.515, 13.178], [2.146, 3.118, 13.562], [8.139, 10.121, 15.452], [1.962, 1.576, 15.025], [5.782, 4.507, 19.762], [3.036, 6.717, 13.975]]}, "notes_on_the_results": {"known_limit": "Where our DFT code holds a lanthanide's 4f shell in the core, it uses pslibrary's PAW files with an added f projector. That projector was set by agreement with VASP, so a repeat in VASP isn't wholly independent. "}, "run_times": ["melt and quench of 2 cells with the learned potential PET-MAD, 64 runs (167 atoms): 2,020 to 5,222 s each on 4 vCPUs (AMD EPYC, Intel Xeon).", "r²SCAN relaxation in our DFT code, 128 runs (167 atoms): 122 to 805 s each on 16 vCPUs (AMD EPYC, Intel Xeon).", "HSE06 single point in our DFT code, 4 runs (167 atoms): 458 to 646 s each on 16 vCPUs (AMD EPYC)."]}